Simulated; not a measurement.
{"fragment": "AlCl3I", "formula": "AlCl3I", "face": "Al₃Ta(110)", "about": "Part of a network of reactions for the thermal atomic layer deposition of Al3Ta on itself. The slab was cut from the crystal at rev-vdW-DF2's lattice (a = 3.846, c = 8.550 Å), and is 8.1 Å thick, with its lowest 57% of atoms held and Al outermost. In rev-vdW-DF2 it had the lowest surface energy of 23 endings of 9 low-index faces that aren't polar, each in its smallest cell, at chemical potentials midway between those of the film's equilibria with its two neighbouring solids. In rev-vdW-DF2's tests of this slab with Cl, CO and an adatom, a finer k-mesh than the energies' moved an energy of adsorption by up to 0.01 eV (0.7%), a wider cell (where the site was the same) by 0.01 eV (0.6%), and more held layers by 0.04 eV (2.3%), where the percentages are of those energies' mean size.", "method": "Plane-wave PAW DFT. rev-vdW-DF2 made the structures and vibrations, from starts that learned potentials proposed, and r²SCAN+rVV10, optB88-vdW and RPBE are single points on those structures. optB88-vdW is close kin to rev-vdW-DF2, so their agreement shows little, and RPBE has no dispersion, so it binds large fragments too weakly. A star marks what is adsorbed. Each fragment is alone in its cell on a clean face, where a film that grows is crowded and rough. Energies are electronic, with no zero-point energy unless they say so. The slab is Al66Ta18, with its lowest 48 atoms held, in a cell of 1.40 nm² by 27.5 Å, with a dipole correction. Its k-mesh is 2×2 shifted for structures and 3×3 for energies, which are extrapolated from a Gaussian smearing of 0.2 eV. Each energy had a search for lower electronic states. rev-vdW-DF2's also tested for a magnet, and the other methods have spin only where it found one. Free molecules and solids were relaxed in rev-vdW-DF2 too, in cells and meshes of their own, and each method has one cutoff for them and the slab. Atoms count as bonded within 1.22 times the sum of their covalent radii plus 0.1 Å, and hollows of different stacking aren't told apart. Wavenumbers are with the slab held still, so by the reduced mass the stretch of a bond to one of its atoms is too low, by up to about half where that atom is much the lighter.", "search": "The learned potential PET-MAD relaxed 64 starts, which were made by docking it at random sites. It then tried 32 changes to the lowest. Another learned potential relaxed 96 more starts. DFT relaxed 6 of the proposed structures. Its state came from none of those searches' starts, but from a second search or a saddle's descent.", "known_errors": ["Against 9 binding energies of H, O and small molecules on Ru, Rh and Ir, derived from measurements, the mean absolute error was 0.33 eV (29% of the mean size) in rev-vdW-DF2, 0.49 (43%) in r²SCAN+rVV10, 0.33 (29%) in optB88-vdW and 0.29 (25%) in RPBE. In rev-vdW-DF2, all of them were too strong. RPBE's error is mostly that of NH₃ and two alkanes, which it binds too weakly or not at all. In rev-vdW-DF2, 7 differences between them of over 0.2 eV (0.61 on average) were 25% off, and 100% had the right sign. So rev-vdW-DF2 missed our pass mark (0.2 eV and 25%, with differences under 50% off and 85% right in sign). Trends between faces are barely tested. No measured case had a halogen, a precursor or a large ligand, or was on Mo or a compound.", "In all 26 whole reactions that were checked against tabulated enthalpies (of metal halides, carbonyls and RuO₄), all four methods put the way from the gaseous precursor to the film too far uphill, by a mean 1.6 to 1.9 eV a molecule (47% to 57% of the mean size). Their spread doesn't show this error, and how it's shared among the steps is unknown.", "A random 75 early fragments were searched again, about three times as hard and from another seed. In rev-vdW-DF2 that found a state over 0.1 eV lower (3% of a mean formation energy) in 6 of them, by at most 0.8 eV. The larger ones among them had had about 50 to 65 starts on PET-MAD, where later ones have 112."], "first_starts_that_became_something_else_on_PET-MAD": {"AlCl3* + I*": 25, "AlCl2I* + Cl*": 19, "AlClI* + 2 Cl*": 2}, "formation_energy_eV": {"reaction": "Al(solid) + 3 HCl(g) + HI(g) → AlCl3I* + 2 H2(g)", "rev-vdW-DF2": -6.75, "r²SCAN+rVV10": -6.99, "optB88-vdW": -7.04, "RPBE": -5.28, "range": "1.76 eV, 27% of their mean size (0.29 eV without RPBE)", "signs": "agree"}, "in_rev-vdW-DF2": {"bonded": "Al to 4 Al and 1 Ta; Cl to 1 Al (×3); I to 1 Al", "bonds_to_the_slab_Å": {"Al1–Ta(s)": [2.76], "Al1–Al(s)": [2.94, 2.96, 2.98, 3.0], "Cl2–Al(s)": [2.33], "Cl3–Al(s)": [2.38], "Cl4–Al(s)": [2.34], "I5–Al(s)": [2.77]}, "own_bonds_Å": {"Al1–Cl2": 2.47, "Al1–Cl3": 2.39, "Al1–Cl4": 2.46, "Al1–I5": 2.88}, "bader_charge_e": -1.83, "bader_charges_e": {"Al1": 1.42, "Cl2": -0.86, "Cl3": -0.85, "Cl4": -0.86, "I5": -0.67}, "work_function_eV": {"clean": 4.01, "with_it": 4.57}, "d_band_centre_of_the_bonded_atoms_when_clean_eV": 0.47, "largest_move_of_a_slab_atom_Å": 0.11, "wavenumbers_cm-1": "22 33 62 71 94 127 141 156 172 178 193 202 255 275 303", "poses_and_their_eV_above_it_on_the_structures_mesh": [["Al to 4 Al and 1 Ta; Cl to 1 Al (×3); I to 1 Al", 0.0], ["Cl to 1 Al (×2)", 0.62], ["Cl to 1 Al; I to 1 Al", 0.69], ["Cl to 1 Al (×2)", 0.74]], "structure_Å": "Al1 0.00 0.00 1.56; Cl2 -1.61 1.70 2.37; Cl3 1.56 1.60 2.40; Cl4 1.59 -1.69 2.37; I5 -1.85 -1.84 2.78; Ta(s) -0.02 -0.03 -1.20; Al(s) 1.39 -2.19 0.10; Al(s) -1.43 2.13 0.08; Al(s) -1.42 -2.20 0.07; Al(s) 1.40 2.12 0.08"}, "doubts": ["Some of these results are doubtful; see the notes after them."], "notes_on_the_results": {"doubts": ["In DFT 1 of its 6 starts didn't stay whole, and the lowest of those became AlCl3* + I*, so this minimum may be a high and short-lived one, whose energy is no guide to how strongly the face binds it."]}, "run_times": ["a search for a fragment's poses with the learned potential PET-MAD (89 atoms): 338 s on 16 vCPUs (AMD EPYC).", "relaxations with a learned potential, and not DFT (89 atoms): 9 s on one shared H100.", "rev-vdW-DF2 relaxation of a slab, 7 runs (84 to 89 atoms): 35 to 604 s each on 16 vCPUs (AMD EPYC, AMD EPYC 9755, Intel Xeon).", "rev-vdW-DF2 single point on a slab, with a search for lower electronic states, 3 runs (84 to 89 atoms): 17 to 674 s each on 16 vCPUs (AMD EPYC, AMD EPYC 9755).", "r²SCAN+rVV10 single point on a slab, with a search for lower electronic states, 2 runs (84 to 89 atoms): 101 to 341 s each on 16 vCPUs (AMD EPYC, AMD EPYC 9755).", "optB88-vdW single point on a slab, with a search for lower electronic states, 2 runs (84 to 89 atoms): 38 to 112 s each on 16 vCPUs (AMD EPYC, AMD EPYC 9755).", "RPBE single point on a slab, with a search for lower electronic states, 2 runs (84 to 89 atoms): 43 to 86 s each on 16 vCPUs (AMD EPYC, AMD EPYC 9755).", "rev-vdW-DF2 force constants of an adsorbate by finite differences in the DFT code (89 atoms): 1,222 s on 16 vCPUs (AMD EPYC 9755)."]}